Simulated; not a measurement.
{"formula": "Er2SiO5", "space_group": "C2/c", "property": "phonon spectrum", "method": {"name": "harmonic phonons by finite displacements in r²SCAN", "program": "Our DFT code for the forces and phonopy 4.13 for the interpolation, with our own scripts for the force constants and sums", "known_error": "In our tests of r²SCAN on insulators without moments, the highest optical frequency at Γ, without any longitudinal shift, was typically 1.3% from the measured one (91 crystals) and the entropy at 298 K 1.2% (62), with nine in ten within about 6 and 4%, but one soft polar mode was 30% too low."}, "notes": ["The force constants are from frozen waves at 6 distinct wavevectors, on a superlattice that is at least 13 Å across.", "The LO–TO splitting is from Born charges and ε∞ found by perturbation theory in our DFT code with r²SCAN.", "The optical frequencies at Γ are without the shift of the longitudinal modes.", "The sums over the modes are given whether or not the crystal survives to each temperature, and leave out anharmonicity and thermal expansion.", "The sums also lack the part of the 4f electrons that are held in the core.", "An instability between the calculated wavevectors could be missed, as could a weak one to a uniform strain.", "The Debye temperature is that of a Debye spectrum with the same mean frequency, and can lie far from the usual one, which rests on the sound waves.", "The dispersion's lines are in the reciprocal axes of the conventional cell, and run from Γ up to the wave that doubles the primitive cell. A point with * is interpolated, which is least sure for the lowest branches, and can make a real mode imaginary. At ζ = 0 the longitudinal modes have their shift for that direction. Only the lowest and the highest modes are listed, and … stands for the rest.", "Wavevectors q are in the reciprocal axes of the conventional cell.", "Our tests of these vibrations against measurement had no crystal with a partly filled 4f shell in the core.", "The remaining notes are on the crystal's structure and ground state.", "Er is calculated as trivalent, with its 4f electrons held in the core, so their moment and levels are left out. Its PAW file is pslibrary's, regenerated with an added f projector that was set by agreement with VASP.", "The gap in r²SCAN is usually too narrow, but the 4f levels that are left out, above all Pr's and Tb's, can really lie inside a wide gap, and make the real one narrower still."], "structure": {"cell": {"a": 14.332, "b": 6.659, "c": 10.281, "beta": 122.24}, "sites": [["Er", "8f", 0.0365, 0.244, 0.465], ["Er", "8f", 0.1405, 0.1255, 0.835], ["Si", "8f", 0.1819, 0.4083, 0.3079], ["O", "8f", 0.0182, 0.0968, 0.8983], ["O", "8f", 0.0888, 0.4982, 0.1404], ["O", "8f", 0.1188, 0.2102, 0.3206], ["O", "8f", 0.2012, 0.4318, 0.9396], ["O", "8f", 0.2025, 0.1478, 0.675]], "relaxed_in": "r²SCAN", "starting_structure": "a calculated one from the Materials Project"}, "values": {"has_imaginary_modes": false, "highest_frequency_cm-1": 1058, "optical_frequencies_at_gamma_cm-1": [49, 72, 77, 86, 89, 89, 92, 98, 117, 120, 122, 123, 127, 141, 145, 150, 156, 156, 157, 161, 176, 176, 178, 192, 197, 205, 211, 212, 218, 219, 220, 230, 234, 248, 249, 263, 267, 283, 300, 303, 309, 312, 316, 320, 337, 345, 352, 359, 375, 379, 383, 385, 405, 407, 411, 417, 430, 431, 436, 440, 467, 515, 517, 519, 519, 525, 537, 542, 542, 552, 561, 565, 570, 575, 582, 604, 614, 877, 878, 878, 887, 889, 894, 908, 910, 911, 922, 950, 966, 967, 976, 977, 1003], "highest_longitudinal_frequency_at_gamma_cm-1": 1057, "frequencies_at_zone_boundary_cm-1": {"q = (1, 0, 1/2)": [40, 40, 64, 64, 70, 70, 86, 86, 100, 100, 106, 106, 119, 119, 124, 124, 134, 134, 148, 148, 157, 157, 170, 170, 185, 185, 190, 190, 207, 207, 217, 217, 226, 226, 239, 239, 250, 250, 258, 258, 288, 288, 308, 308, 318, 318, 329, 329, 341, 341, 375, 375, 396, 396, 406, 406, 410, 410, 416, 416, 426, 426, 457, 457, 515, 515, 527, 527, 531, 531, 544, 544, 557, 557, 566, 566, 606, 606, 613, 613, 879, 879, 884, 884, 891, 891, 908, 908, 919, 919, 962, 962, 966, 966, 1029, 1029], "q = (0, 0, 1/2)": [51, 51, 59, 59, 70, 70, 85, 85, 93, 93, 105, 105, 113, 113, 131, 131, 139, 139, 149, 149, 161, 161, 168, 168, 179, 179, 182, 182, 211, 211, 219, 219, 226, 226, 237, 237, 249, 249, 271, 271, 292, 292, 299, 299, 320, 320, 342, 342, 356, 356, 368, 368, 388, 388, 399, 399, 414, 414, 418, 418, 434, 434, 472, 472, 518, 518, 519, 519, 533, 533, 547, 547, 551, 551, 574, 574, 586, 586, 606, 606, 879, 879, 887, 887, 896, 896, 905, 905, 933, 933, 964, 964, 970, 970, 1004, 1004], "q = (1, 0, 0)": [53, 53, 58, 64, 75, 77, 84, 86, 87, 98, 105, 109, 111, 126, 128, 131, 131, 135, 143, 145, 157, 159, 172, 176, 179, 182, 187, 202, 202, 212, 217, 220, 226, 232, 236, 240, 241, 242, 252, 268, 285, 289, 292, 300, 308, 323, 335, 343, 347, 368, 370, 377, 380, 398, 402, 406, 407, 414, 418, 420, 425, 431, 443, 466, 513, 515, 516, 527, 537, 538, 546, 548, 551, 557, 562, 564, 602, 603, 609, 616, 877, 882, 883, 885, 894, 896, 907, 908, 921, 941, 945, 959, 959, 967, 998, 1058], "q = (1/2, 1/2, 0)": [54, 71, 73, 79, 84, 92, 95, 97, 104, 107, 110, 112, 116, 121, 121, 128, 138, 140, 148, 149, 162, 164, 167, 168, 185, 187, 192, 196, 197, 205, 212, 214, 218, 230, 235, 238, 243, 249, 252, 261, 296, 306, 313, 313, 320, 321, 332, 337, 346, 367, 375, 381, 393, 394, 398, 402, 409, 413, 415, 420, 428, 436, 442, 448, 513, 516, 521, 524, 532, 536, 541, 542, 549, 552, 560, 576, 582, 594, 611, 618, 878, 883, 884, 887, 890, 904, 905, 912, 914, 930, 955, 977, 982, 989, 998, 1001], "q = (1/2, 1/2, 1/2)": [67, 73, 77, 80, 83, 87, 91, 98, 101, 102, 106, 116, 117, 121, 122, 132, 143, 146, 151, 152, 152, 158, 164, 164, 179, 182, 194, 194, 202, 206, 211, 216, 218, 230, 232, 236, 251, 252, 254, 259, 302, 304, 308, 313, 316, 330, 333, 341, 346, 362, 375, 375, 385, 398, 401, 404, 410, 417, 418, 422, 422, 429, 440, 453, 512, 518, 519, 525, 534, 536, 539, 542, 545, 555, 569, 572, 588, 597, 606, 612, 882, 882, 885, 887, 889, 896, 910, 913, 914, 939, 955, 967, 973, 989, 997, 1008]}, "dispersion_cm-1": {"(ζ, 0, 0)": {"ζ = 0": [0, 0, 0, 50, 71, 77, 86, 89, 89, 92, 98, 117, 121, 122, 123, 127, 141, "…", 966, 967, 976, 1003, 1055], "ζ = 1/2*": [40, 45, 50, 63, 66, 77, 79, 86, 86, 100, 101, 109, 117, 118, 129, "…", 962, 967, 977, 997, 1057], "ζ = 1": [53, 53, 58, 64, 75, 77, 84, 86, 87, 98, 105, 109, 111, 126, 128, "…", 959, 959, 967, 998, 1058]}, "(0, ζ, 0)": {"ζ = 0": [0, 0, 0, 49, 71, 77, 85, 89, 89, 92, 98, 117, 120, 122, 123, 127, 141, "…", 966, 976, 977, 994, 1003], "ζ = 1/2*": [51, 67, 75, 82, 87, 90, 96, 98, 99, 103, 105, 110, 115, 118, 128, "…", 968, 978, 987, 997, 1008], "ζ = 1": [53, 53, 58, 64, 75, 77, 84, 86, 87, 98, 105, 109, 111, 126, 128, "…", 959, 959, 967, 998, 1058]}, "(0, 0, ζ)": {"ζ = 0": [0, 0, 0, 49, 71, 77, 87, 89, 89, 92, 98, 117, 121, 122, 123, 127, 141, "…", 966, 967, 976, 1000, 1003], "ζ = 1/4*": [28, 32, 49, 54, 69, 79, 82, 83, 90, 94, 102, 109, 116, 120, 128, "…", 964, 966, 975, 1002, 1004], "ζ = 1/2": [51, 51, 59, 59, 70, 70, 85, 85, 93, 93, 105, 105, 113, 113, 131, 131, 139, 139, 149, 149, 161, 161, 168, 168, 179, 179, 182, 182, 211, 211, "…", 905, 905, 933, 933, 964, 964, 970, 970, 1004, 1004]}}, "density_of_states": {"bin_width_cm-1": 100, "percent_of_modes": [9, 20, 14, 14, 10, 14, 3, 0, 6, 9, 1]}, "mean_frequency_cm-1": 406, "mean_frequency_by_element_cm-1": {"Er": 140, "Si": 599, "O": 474}, "debye_temperature_of_the_mean_frequency_K": 779, "widest_gap_cm-1": 236, "branch_groups": [{"branches": 40, "range_cm-1": [0, 271], "kinetic_energy_percent": {"Er": 57, "O": 37}}, {"branches": 24, "range_cm-1": [282, 485], "kinetic_energy_percent": {"O": 87}}, {"branches": 16, "range_cm-1": [507, 640], "kinetic_energy_percent": {"O": 83, "Si": 16}}, {"branches": 16, "range_cm-1": [876, 1058], "kinetic_energy_percent": {"O": 70, "Si": 30}}], "zero_point_energy_meV_per_atom": 75.6, "vibrational_free_energy_meV_per_atom": {"50 K": 75, "100 K": 74, "200 K": 64, "298 K": 48, "600 K": -37, "1000 K": -203}, "vibrational_entropy_J_per_K_mol_atoms": {"50 K": 1.5, "100 K": 5.3, "200 K": 12.9, "298 K": 19.3, "600 K": 33.7, "1000 K": 45.6}, "isochoric_heat_capacity_J_per_K_mol_atoms": {"50 K": 3.2, "100 K": 7.9, "200 K": 14.3, "298 K": 18.0, "600 K": 22.5, "1000 K": 24.0}, "isochoric_specific_heat_at_298_K_J_per_g_K": 0.325, "mean_on_site_force_constant_N_per_m": {"Er": 255, "Si": 751, "O": 272}, "rms_displacement_along_one_axis_at_298_K_Å": {"Er": 0.067, "Si": 0.063, "O": 0.086}, "rms_displacement_along_one_axis_at_0_K_Å": {"Er": 0.03, "Si": 0.039, "O": 0.056}, "rms_displacement_by_axis_at_298_K_Å": {"Er": {"a": 0.067, "b": 0.071, "c": 0.064}, "Si": {"a": 0.062, "b": 0.062, "c": 0.069}, "O": {"a": 0.087, "b": 0.087, "c": 0.09}}}, "ground_state": {"method": "r²SCAN", "program": "our DFT code", "energy_above_hull_meV_per_atom": 0, "magnetic_order_without_4f_moments": "none"}, "notes_on_the_results": {"notes": ["The zone's boundary is listed only where a wave doubles the cell. The softest mode there has 78% of its kinetic energy on Er and 17% on O, and moves the atoms mostly along b. O moves furthest."]}, "run_times": {"this_property": ["Our DFT code, r²SCAN single point (32 atoms, 32 k-points): 26 s on 4 vCPUs (AMD EPYC).", "Our DFT code, r²SCAN single point, 217 runs: from 14 s (32 atoms, 32 k-points) to 78 s (64 atoms, 16 k-points) on 16 vCPUs, summing to 1.7 h.", "Our DFT code, r²SCAN DFPT permittivity and Born charges with their ground state (32 atoms, 30 k-points): 3.3 min on 16 vCPUs (AMD EPYC).", "phonopy, phonon spectrum and thermal properties from given force constants (32 atoms): 20 s on 4 vCPUs (AMD EPYC).", "phonopy, phonon density of states from given force constants (32 atoms): 9 s on 4 vCPUs (AMD EPYC).", "phonopy, phonon dispersion from given force constants (32 atoms): 3 s on 4 vCPUs (AMD EPYC).", "Together these used 28 vCPU-hours."]}}